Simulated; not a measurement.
{"formula": "K(NH3)2Br", "space_group": "C2/c", "property": "effective masses", "method": {"name": "r²SCAN+rVV10 without spin–orbit coupling or phonons, as the bare bands' conductivity masses, averaged over each edge's carriers at 300 K", "program": "The DFT code and BoltzTraP2 26.3.1", "known_error": "We have no test on bands as narrow as its holes', whose masses depend strongly on the functional, and whose real carriers often hop as small polarons, while in our tests the electrons' masses of 12 semiconductors were 8% off HSE06's."}, "notes": ["A carrier's mass is the harmonic mean over directions.", "The distance to the next band is the least at one k-point, among the states within 0.1 eV of the edge.", "Coordinates of k are in the reciprocal axes of the conventional cell.", "The remaining notes are on the crystal's structure and ground state.", "The gap in r²SCAN+rVV10 is typically 20 to 30% too narrow, by our tests."], "values": {"electron_mass_mₑ": 0.44, "electron_masses_by_direction_mₑ": {"at 9° from c": 0.39, "along b": 0.44, "at 9° from the normal to the bc plane": 0.48}, "electron_mass_within_layers_mₑ": 0.43, "electron_density_of_states_mass_mₑ": 0.43, "effective_density_of_conduction_states_at_300_K_per_cm3": 7.1e+18, "conduction_bottom_at": "Γ", "distance_to_the_next_conduction_band_eV": 2.44, "hole_mass_mₑ": 5.8, "hole_masses_by_direction_mₑ": {"along b": 3.6, "at 13° from the normal to the ab plane": 7.3, "at 13° from a": 9.8}, "hole_mass_within_layers_mₑ": 8.4, "hole_density_of_states_mass_mₑ": 11, "effective_density_of_valence_states_at_300_K_per_cm3": 9.7e+20, "valence_top_at": "near k = (0.13, 0, 0.17)", "distance_to_the_next_valence_band_eV": 0.0}, "structure": {"cell": {"a": 6.251, "b": 13.63, "c": 6.646, "beta": 118}, "sites": [["K", "4e", 0, 0.0236, 0.25], ["N", "8f", 0.1893, 0.1508, 0.6425], ["H", "8f", 0.0944, 0.2141, 0.6217], ["H", "8f", 0.1925, 0.3364, 0.4197], ["H", "8f", 0.207, 0.3567, 0.1853], ["Br", "4e", 0, 0.6048, 0.25]], "relaxed_in": "r²SCAN+rVV10", "starting_structure": "a calculated one from the Alexandria database"}, "ground_state": {"method": "r²SCAN+rVV10", "program": "dft", "energy_above_hull_meV_per_atom": 18, "magnetic_order": "none"}, "notes_on_the_results": {"notes": ["The valence band comes within 0.02 eV of its top at Γ too."]}, "run_times": {"this_property": ["r²SCAN+rVV10 single point with band energies, 5 runs (20 atoms, 48 k-points): from 5 s (bands at 77 k-points) to 16 s (bands at 320 k-points) on 16 vCPUs, summing to 45 s.", "r²SCAN+rVV10 single point with band energies (20 atoms, 48 k-points, bands at 1 k-point): 8 s on 4 vCPUs (Intel Xeon).", "BoltzTraP2, band interpolation and Boltzmann transport (20 atoms, 6 bands, 473 irreducible k-points): 8 s on 4 vCPUs (AMD EPYC).", "Together these used 13 vCPU-minutes."]}}